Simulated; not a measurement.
{"material": "amorphous SiO₂/largely crystalline HfO₂ with an oxide layer of 50% Ag and 50% Mg", "family": "dipole layers between amorphous silica and largely crystalline hafnia", "design": {"dopant": "Mg", "codopant": "Ag", "share": 50}, "added_cations_1e14_per_cm2": {"Ag": 3.63, "Mg": 3.63}, "method": "Learned potentials made this structure. NEP89 quenched the two films, and PET-MAD relaxed them, and then, with every mass set to 25 u, melted the middle of the stack at 5000 K, held it at 3200 K for 4.5 ps, cooled it to 1400 K in 9 ps and then to 100 K, and relaxed it. r²SCAN at 500 eV (PAW, Γ point, dipole correction) then relaxed it for up to 12 steps, towards 0.12 eV/Å. Atoms tagged 0 stayed where the potentials put them, and those tagged 2 moved as one body. The undoped stacks' and crystalline oxides' values were calculated beforehand in the DFT code, with the same PAW files. A threshold shift is the vacuum step of a blank, which is the same stack with a layer of HfO₂, less this stack's.", "check_against_measurements": "This method missed its check: for six elements, differences between mean shifts were 0.32 V off, where 0.25 was allowed and predicting no change gives 0.44. That supports a large change's direction, and not its size. The other quantities are unchecked. No measured shift was compared for Ag.", "limits": "There is no silicon channel, gate metal or fixed charge, and the layer was put at the interface by hand. The potentials have no explicit long-range electrostatics. PET-MAD's energies favour large dipoles more than r²SCAN's do, so it probably exaggerates differences between layers. The slab's free faces can set its gap. The melt's height is fixed by an assumed volume for each oxide, which the added thickness mostly repeats.", "note": "This is one small glass. Its step scatters from glass to glass by 0.6 to 1.2 V, depending on the layer, so only the mean of many is a prediction. A state's shares are as the DFT code divides it among the atoms, and another division would give other shares.", "zero_of_the_shifts": "The blank only adds HfO₂ to HfO₂, which should shift nothing, yet its vacuum step lies 0.26 ± 0.05 V from that of the stack with no layer, for an unknown cause. So the zero of these shifts is unsure by about that much, and those from the blank were mostly more negative than the measured ones.", "threshold_shift_of_all_cells_V": {"mean": -0.776, "standard_error": 0.081, "cells": 123, "mean_from_the_stack_with_no_layer": -0.506}, "r2SCAN": {"vacuum_step_hafnia_less_silica_eV": -0.44, "slab_gap_eV": 2.871, "highest_filled_state_shares": {"Si": 0.01, "O": 0.29, "Hf": 0.01, "Mg": 0.0, "Ag": 0.69}, "lowest_empty_state_shares": {"Si": 0.05, "O": 0.5, "Hf": 0.06, "Mg": 0.04, "Ag": 0.35}, "threshold_shift_V": -1.962, "largest_force_left_eV_per_angstrom": 0.064, "dopants": {"Ag": {"effective_coordination_number": 3.67, "oxygen_bond_angstrom": 2.388, "share_of_its_oxygens_on_Si": 0.77, "share_of_its_oxygens_on_Hf": 0.31}, "Mg": {"effective_coordination_number": 4.1, "oxygen_bond_angstrom": 2.007, "share_of_its_oxygens_on_Si": 0.24, "share_of_its_oxygens_on_Hf": 0.88}}, "Si_O_Si_bridges": 40, "oxygens_on_one_Si": 16, "O_O_bonds": 0}, "structure_from_the_learned_potentials": {"cell_angstrom": [10.5, 10.5, 28.0], "elements": "Si O O O O O Si Si Si O O Si O O O O Si O Si O O Si Si O O O Si O O Si O O Si Si O Si O Si O O Si Si Si O O O O O Si O O O O O O O O O Si O O O Si O Si O Si O O O Si O Hf Hf Hf O O O O O O O O O O O O Hf Hf Hf O O Hf Hf Hf O Hf Hf O Hf Hf O O O O O Hf O O O Hf Hf O Hf O O O Hf O Hf O O O O O O O O Hf O O O O O O Hf Hf Hf O Hf O O O O O Mg O O Mg O O Ag Ag Ag Mg Mg O Ag", "tags": "11100010111010010101100000010100011110001100100101010010101101101001010122221122211221111112112221212121112211112111221221111222221221212221112211111111111111", "positions_angstrom": [[9.274, 5.401, 11.449], [8.87, 5.441, 9.868], [4.227, 10.338, 9.745], [1.648, 9.165, 5.619], [3.771, 7.743, 5.241], [7.476, 1.032, 5.882], [2.044, 8.341, 16.297], [8.667, 5.42, 8.296], [2.674, 2.866, 18.098], [1.32, 1.621, 11.934], [6.291, 4.158, 10.577], [5.131, 8.196, 6.028], [10.326, 10.032, 12.658], [7.151, 5.95, 8.176], [3.136, 3.356, 7.185], [1.55, 2.05, 17.215], [9.757, 3.975, 6.273], [6.144, 6.894, 10.994], [4.71, 3.02, 7.157], [4.045, 2.86, 10.995], [2.064, 4.155, 9.481], [0.182, 9.459, 6.235], [2.316, 7.725, 5.938], [6.136, 0.165, 7.905], [9.752, 8.157, 5.898], [8.655, 4.036, 7.462], [6.038, 0.501, 6.345], [2.023, 9.648, 11.176], [9.465, 2.635, 5.468], [3.024, 4.15, 10.815], [4.958, 1.707, 6.219], [1.26, 6.576, 5.518], [10.224, 6.617, 6.083], [3.493, 9.228, 10.673], [1.924, 8.727, 14.741], [5.5, 2.779, 10.239], [6.666, 8.428, 13.158], [5.891, 5.716, 7.187], [1.317, 1.88, 8.486], [0.708, 3.971, 6.99], [5.852, 0.034, 9.536], [5.531, 5.442, 11.285], [0.189, 0.71, 8.645], [9.818, 6.382, 7.654], [9.964, 3.954, 11.549], [0.458, 9.828, 7.811], [9.933, 0.17, 5.52], [6.29, 1.381, 10.374], [9.016, 1.282, 6.236], [2.358, 4.185, 12.282], [6.062, 6.858, 6.013], [10.414, 0.275, 10.146], [9.345, 1.273, 7.856], [4.539, 5.926, 8.078], [3.343, 7.842, 9.809], [2.402, 7.455, 7.548], [5.532, 5.078, 12.87], [9.585, 5.311, 5.345], [0.776, 0.184, 11.534], [4.002, 5.438, 10.733], [4.741, 8.423, 7.599], [4.464, 8.806, 11.904], [6.975, 4.556, 13.504], [5.104, 2.772, 8.701], [6.073, 8.382, 11.685], [5.697, 9.625, 5.522], [1.774, 3.389, 8.055], [8.079, 5.38, 12.59], [5.662, 4.224, 6.587], [1.964, 2.629, 14.55], [3.788, 7.325, 8.355], [6.556, 9.335, 10.406], [4.618, 4.389, 22.319], [8.119, 9.641, 22.337], [6.368, 1.724, 21.222], [8.118, 0.609, 20.944], [4.906, 3.482, 14.992], [1.17, 6.962, 16.742], [6.37, 8.347, 22.706], [4.62, 3.136, 20.734], [8.122, 8.39, 20.752], [7.576, 8.919, 17.038], [3.565, 8.402, 16.765], [6.366, 5.536, 22.751], [6.365, 0.29, 22.758], [4.886, 0.54, 16.06], [4.589, 1.277, 13.426], [1.236, 6.068, 18.571], [4.614, 7.695, 18.324], [5.675, 4.39, 16.582], [6.567, 7.422, 19.108], [4.618, 0.608, 20.937], [0.636, 3.274, 12.909], [0.269, 2.73, 15.735], [4.618, 9.643, 22.334], [1.118, 0.61, 20.938], [1.118, 4.39, 22.324], [8.029, 2.785, 18.278], [4.621, 8.388, 20.75], [6.01, 1.701, 14.646], [8.117, 4.388, 22.322], [1.107, 9.324, 17.234], [2.868, 0.293, 22.755], [9.719, 1.818, 19.08], [5.33, 9.669, 18.432], [8.745, 6.493, 16.863], [2.87, 6.979, 21.231], [9.865, 3.097, 22.697], [4.965, 6.113, 17.189], [9.981, 0.803, 16.332], [5.04, 1.148, 17.852], [9.576, 8.221, 17.019], [9.871, 8.349, 22.707], [7.332, 9.446, 18.934], [7.038, 4.473, 18.276], [7.5, 0.216, 14.53], [8.119, 5.864, 20.939], [9.868, 1.727, 21.226], [4.17, 3.13, 17.527], [9.87, 6.98, 21.232], [2.87, 5.537, 22.752], [9.919, 6.759, 19.086], [9.932, 1.978, 14.034], [9.395, 9.643, 18.59], [3.06, 1.561, 19.033], [2.87, 3.097, 22.69], [1.114, 3.137, 20.74], [9.87, 0.292, 22.759], [2.868, 1.726, 21.22], [8.118, 3.137, 20.737], [9.339, 3.57, 16.936], [9.868, 5.537, 22.752], [1.12, 5.862, 20.938], [2.858, 7.015, 19.107], [1.119, 8.387, 20.75], [9.434, 0.091, 14.374], [1.118, 9.644, 22.333], [6.369, 6.979, 21.23], [6.367, 3.095, 22.691], [0.353, 0.499, 18.121], [6.625, 2.373, 16.788], [10.249, 6.659, 11.657], [4.62, 5.862, 20.933], [2.868, 8.349, 22.704], [10.494, 4.416, 14.598], [8.013, 6.091, 18.654], [7.099, 5.053, 15.073], [1.936, 4.27, 18.353], [7.288, 8.759, 14.983], [9.368, 8.681, 15.105], [7.134, 2.967, 13.472], [0.562, 7.607, 9.818], [0.744, 7.573, 13.3], [2.193, 0.431, 14.487], [3.645, 3.026, 13.538], [8.98, 5.088, 15.633], [6.765, 1.19, 19.015], [4.491, 9.484, 14.247]]}, "structure_after_r2SCAN": {"cell_angstrom": [10.5, 10.5, 28.0], "elements": "Si O O O O O Si Si Si O O Si O O O O Si O Si O O Si Si O O O Si O O Si O O Si Si O Si O Si O O Si Si Si O O O O O Si O O O O O O O O O Si O O O Si O Si O Si O O O Si O Hf Hf Hf O O O O O O O O O O O O Hf Hf Hf O O Hf Hf Hf O Hf Hf O Hf Hf O O O O O Hf O O O Hf Hf O Hf O O O Hf O Hf O O O O O O O O Hf O O O O O O Hf Hf Hf O Hf O O O O O Mg O O Mg O O Ag Ag Ag Mg Mg O Ag", "tags": "11100010111010010101100000010100011110001100100101010010101101101001010122221122211221111112112221212121112211112111221221111222221221212221112211111111111111", "positions_angstrom": [[9.449, 5.32, 11.384], [8.913, 5.408, 9.852], [4.314, 10.296, 9.772], [1.648, 9.165, 5.619], [3.771, 7.743, 5.241], [7.476, 1.032, 5.882], [2.415, 8.16, 16.139], [8.667, 5.42, 8.296], [3.03, 2.658, 17.955], [1.488, 1.574, 11.834], [6.431, 4.117, 10.5], [5.131, 8.196, 6.028], [10.501, 9.969, 12.626], [7.151, 5.95, 8.176], [3.136, 3.356, 7.185], [1.953, 1.828, 17.04], [9.757, 3.975, 6.273], [6.297, 6.841, 10.94], [4.71, 3.02, 7.157], [4.184, 2.851, 11.027], [2.16, 4.137, 9.474], [0.182, 9.459, 6.235], [2.316, 7.725, 5.938], [6.136, 0.165, 7.905], [9.752, 8.157, 5.898], [8.655, 4.036, 7.462], [6.038, 0.501, 6.345], [2.129, 9.591, 11.158], [9.465, 2.635, 5.468], [3.151, 4.14, 10.791], [4.958, 1.707, 6.219], [1.26, 6.576, 5.518], [10.224, 6.617, 6.083], [3.6, 9.172, 10.693], [2.294, 8.546, 14.582], [5.606, 2.751, 10.207], [6.844, 8.343, 13.087], [5.891, 5.716, 7.187], [1.317, 1.88, 8.486], [0.708, 3.971, 6.99], [5.925, 0.002, 9.532], [5.692, 5.391, 11.243], [0.189, 0.71, 8.645], [9.818, 6.382, 7.654], [10.152, 3.879, 11.424], [0.458, 9.828, 7.811], [9.933, 0.17, 5.52], [6.394, 1.358, 10.323], [9.016, 1.282, 6.236], [2.494, 4.191, 12.251], [6.062, 6.858, 6.013], [10.474, 0.243, 10.144], [9.345, 1.273, 7.856], [4.539, 5.926, 8.078], [3.39, 7.802, 9.82], [2.402, 7.455, 7.548], [5.744, 5.0, 12.821], [9.585, 5.311, 5.345], [0.904, 0.142, 11.49], [4.157, 5.404, 10.705], [4.741, 8.423, 7.599], [4.604, 8.718, 11.878], [7.186, 4.416, 13.414], [5.104, 2.772, 8.701], [6.211, 8.322, 11.632], [5.697, 9.625, 5.522], [1.774, 3.389, 8.055], [8.29, 5.279, 12.546], [5.662, 4.224, 6.587], [2.225, 2.477, 14.389], [3.788, 7.325, 8.355], [6.665, 9.297, 10.356], [5.037, 4.186, 22.164], [8.537, 9.438, 22.182], [6.787, 1.521, 21.067], [8.537, 0.406, 20.789], [5.176, 3.312, 14.901], [1.55, 6.793, 16.609], [6.789, 8.144, 22.551], [5.038, 2.933, 20.579], [8.541, 8.188, 20.596], [7.963, 8.788, 16.911], [3.94, 8.206, 16.611], [6.785, 5.333, 22.596], [6.784, 0.087, 22.603], [5.166, 0.387, 15.941], [4.793, 1.122, 13.305], [1.633, 5.879, 18.425], [5.014, 7.524, 18.184], [6.008, 4.19, 16.498], [6.972, 7.245, 18.958], [5.037, 0.405, 20.782], [0.806, 3.215, 12.825], [0.622, 2.593, 15.647], [5.037, 9.44, 22.178], [1.537, 0.407, 20.782], [1.537, 4.187, 22.169], [8.411, 2.597, 18.136], [5.04, 8.185, 20.595], [6.233, 1.538, 14.489], [8.536, 4.185, 22.167], [1.489, 9.176, 17.046], [3.287, 0.09, 22.6], [10.126, 1.637, 18.934], [5.722, 9.485, 18.278], [9.08, 6.362, 16.707], [3.289, 6.776, 21.076], [10.284, 2.894, 22.542], [5.376, 5.951, 17.054], [10.317, 0.681, 16.269], [5.42, 0.955, 17.726], [9.96, 8.061, 16.866], [10.29, 8.146, 22.552], [7.736, 9.282, 18.803], [7.408, 4.276, 18.169], [7.757, 0.076, 14.454], [8.538, 5.661, 20.784], [10.286, 1.524, 21.071], [4.541, 2.952, 17.456], [10.289, 6.777, 21.077], [3.289, 5.334, 22.597], [10.322, 6.55, 18.928], [10.15, 1.915, 13.99], [9.81, 9.451, 18.461], [3.399, 1.346, 18.893], [3.288, 2.894, 22.534], [1.533, 2.934, 20.585], [10.288, 0.089, 22.603], [3.287, 1.523, 21.065], [8.537, 2.934, 20.582], [9.696, 3.455, 16.843], [10.287, 5.334, 22.597], [1.539, 5.658, 20.783], [3.267, 6.81, 18.953], [1.538, 8.184, 20.595], [9.685, 0.023, 14.362], [1.537, 9.441, 22.178], [6.788, 6.776, 21.075], [6.786, 2.892, 22.536], [0.775, 0.309, 18.027], [6.97, 2.18, 16.664], [10.421, 6.58, 11.577], [5.039, 5.659, 20.778], [3.287, 8.146, 22.549], [10.826, 4.317, 14.521], [8.403, 5.899, 18.499], [7.387, 4.848, 14.989], [2.266, 4.06, 18.16], [7.617, 8.6, 14.871], [9.701, 8.565, 14.973], [7.318, 2.83, 13.286], [0.659, 7.547, 9.745], [0.992, 7.453, 13.2], [2.552, 0.283, 14.297], [3.888, 2.912, 13.416], [9.282, 4.931, 15.513], [7.172, 0.981, 18.872], [4.789, 9.193, 14.327]]}, "run_times": ["melt and quench of 2 cells with the learned potential PET-MAD, 64 runs (158 atoms): 2,712 to 5,168 s each on 4 vCPUs (AMD EPYC, Intel Xeon).", "r²SCAN relaxation, 124 runs (158 atoms): 103 to 993 s each on 16 vCPUs (AMD EPYC, Intel Xeon).", "HSE06 single point, 3 runs (158 atoms): 887 to 1,082 s each on 16 vCPUs (Intel Xeon)."]}